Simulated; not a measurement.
{"formula": "K3VO3S", "space_group": "P2_1/m", "property": "point defect", "of": {"defect": "interstitial S"}, "method": {"name": "r²SCAN supercell at one k-point, searched from several starting structures in PBEsol, relaxed in VASP, given its energies by single points in our DFT code, corrected for its size, and set against HSE06's band edges", "program": "VASP 6.6.1 for the supercells' structures, with our DFT code for their energies, our DFT code for the band edges and the permittivity, and pydefect 0.10.1 for the correction", "known_error": "This sort of defect wasn't checked systematically, but donors' levels deeper than 0.1 eV were 0.4 eV from measured ones on average, and anion vacancies' 0.6 eV, and localised holes were up to 0.8 eV too deep; formation energies were 0.5 eV off for Schottky and Frenkel pairs, nearly all in halides, and a like calculation of neutral oxygen vacancies was 0.8 eV off. All those tests but the oxygen vacancies' had VASP's energies for the supercells, and not our DFT code's. The cells weren't relaxed again in our DFT code, which would usually change the energies only slightly. A capture's relaxation and emission peak are more sensitive to that."}, "notes": ["Charges from +2 to −2 were calculated, in a supercell of 64 atoms whose images lie 11.3 Å apart. There, at one mean-value k-point, away from Γ, VASP relaxed 22 defect structures with PBEsol, and then, with r²SCAN, the best at each charge that the defect held. A relaxation stops, often at its first step in the second functional, once it is predicted to gain under 4 meV more in the first or 8 meV in the second, and that gain is counted. One that runs out of steps may have up to 50 meV left. The size correction (after Kumagai and Oba) uses a static permittivity of 5.9 to 7.6 by axis.", "The remaining notes are on the crystal's structure and ground state.", "In a chromate or an alkali metal's vanadate, the gap in r²SCAN can be too wide, as four were by 15 to 23% in our tests."], "caution": "Some of these results are doubtful; see the notes after them.", "values": {"host_band_gap_eV": 4.34, "stable_charges": [2, 1, 0, -1, -2], "transition_levels": [{"charges": "+2/+1", "above_valence_band_eV": 0.6, "below_conduction_band_eV": 3.73}, {"charges": "+1/0", "above_valence_band_eV": 0.61, "below_conduction_band_eV": 3.73}, {"charges": "0/-1", "above_valence_band_eV": null, "below_conduction_band_eV": null}, {"charges": "-1/-2", "above_valence_band_eV": 3.69, "below_conduction_band_eV": 0.64, "kind": "hole localised at the defect"}], "formation_energy_with_fermi_level_at_valence_band_top_eV": {"+2": 0.1, "+1": 0.71, "0": 1.31, "-1": 4.68, "-2": 8.38}, "formation_energy_with_fermi_level_in_mid_gap_eV": 1.31, "growth_for_these_energies": {"favours_the_defect": "most", "chemical_potentials_from_elements_at_0_K_eV": {"S": -0.48}, "in_equilibrium_with": ["solid K₃VO₂S₂ from the Materials Project", "solid K₂SO₄ from the Materials Project", "solid K₅V₃O₁₀ from the Materials Project"]}, "opposite_growth": {"chemical_potentials_from_elements_at_0_K_eV": {"S": -2.56}, "in_equilibrium_with": ["solid K₃VO₄ (structure by analogy)", "solid K₂S from the Materials Project", "solid KV₁₀O₁₅ (structure by analogy)"], "adds_to_formation_energy_eV": 2.08}, "unpaired_electrons": {"+2": 0, "+1": 1, "0": 0, "-1": 1, "-2": 0}, "capture_of_a_carrier": {"charge_before": -1, "captures": "electron", "zero_phonon_line_eV": 0.64, "relaxation_energy_eV": 0.72, "mean_phonon_energy_meV": 35, "huang_rhys_factor": 20.4, "classical_barrier_to_nonradiative_capture_eV": 0.0, "emission_peak_if_radiative_eV": null, "emission_width_at_300_K_eV": null}}, "structure": {"cell": {"a": 6.595, "b": 5.872, "c": 8.77, "beta": 103.12}, "sites": [["K", "2e", 0.1865, 0.25, 0.0313], ["K", "2e", 0.2551, 0.25, 0.4996], ["K", "2e", 0.7194, 0.25, 0.223], ["V", "2e", 0.8019, 0.25, 0.709], ["O", "2e", 0.6891, 0.25, 0.5157], ["O", "4f", 0.0485, 0.5161, 0.2425], ["S", "2e", 0.5556, 0.25, 0.8475]], "relaxed_in": "r²SCAN", "starting_structure": "a calculated one from the Materials Project"}, "ground_state": {"method": "r²SCAN", "program": "our DFT code", "energy_above_hull_meV_per_atom": 0, "magnetic_order": "none"}, "notes_on_the_results": {"notes": ["Aligned by the mean electrostatic potential, HSE06's valence-band top lies 0.43 eV below r²SCAN's, and its conduction-band bottom 0.52 eV above r²SCAN's, whose gap is 3.39 eV with the supercell's settings. Unless it is said below, a deep level stays put while those edges move, so its depth changes by that edge's shift.", "The formation energies and levels are from single points in our DFT code with r²SCAN, at the same k-point, on the structures that VASP relaxed: the perfect cell's and the defect's at charges of +2, +1, 0, −1 and −2, and also as the trapped hole distorts it. The elements' energies are our DFT code's too, as the chemical potentials are. The structures, the spins, the orbitals that decide which states count and the relaxation that follows a capture are VASP's. So are r²SCAN's own gap and band edges above, and the energy by which the perfect crystal traps a carrier, which therefore compares only roughly with the energies here.", "The level (0/−1) isn't settled, since if the localised hole comes out too deep, it comes out too near the valence band. The crossing (0/−2) doesn't depend on that, and lies 3.53 eV above the valence-band top. At the level (−1/−2) the hole is localised on a pair of S that were 3.43 Å apart. Its energy is taken from the orbital that it empties, in the distorted cell with that orbital filled, since r²SCAN would spread it out, and moves with the valence-band top from r²SCAN to HSE06.", "At a charge of −2, it has 1 V at 2.27 Å and 3 K at 2.80 to 3.07 Å, and one O atom has moved 2.1 Å away from it. At a charge of 0, it has 1 S at 2.06 Å and 1 V at 2.24 Å, and one O atom has moved 1.3 Å away from it. At a charge of +1, with one unpaired electron and 85% of the atoms' spin on three S, it has 1 S at 2.01 Å and 1 V at 2.30 Å, and one O atom has moved 1.1 Å away from it. At a charge of +2, it has 1 O at 1.63 Å and 1 S at 2.08 Å, and one O atom has moved 1.1 Å away from it. At a charge of −1 the defect has the localised hole. It is shared by two S, which close from 3.43 to 2.93 Å and hold 39% and 31% of its orbital.", "From its element at 0 K, whatever else that would form, it costs 0.48 eV less.", "At a charge of −1 the defect can capture an electron from the conduction-band bottom, which frees 0.64 eV. The atoms then move, by 4.2 amu^½ Å in mass-weighted distance, and give 0.72 eV to phonons, which is more than that, so it gives off no light. Of that relaxation, 0.30 eV is the correction for the cell's size, mostly for the ions' polarisation beyond it. The motion and its forces are only those within the cell. By the forces that set off that motion, the phonons' mean energy is 35 meV, and so the Huang–Rhys factor is 20. The two states' parabolas cross 0.00 eV up, which is the classical barrier to capture without light. Any error in HSE06's gap passes into these energies. Stiff modes rule the phonons' mean energy, so the Huang–Rhys factor is a lower bound. The electron is taken from its band's edge, though by this method it first traps itself in this crystal, by 0.75 eV, which would lower the zero-phonon line by as much. In our tests in GaN, this method's emission peaks were 0.15 to 0.9 eV too low.", "By this method a hole also traps itself in the perfect crystal, by 0.51 eV, so no more than the rest of its depth binds it to the defect.", "These numbers aren't settled, and are only for information. Counted from the valence-band top, the runs put the level (0/−1) at 3.37 eV.", "O₂ is taken as no richer than at 1000 K and 1 bar, and all else is at 0 K. With the Fermi level less than 0.15 eV below the conduction-band bottom its energy is below zero, so it would form until it had pushed the Fermi level back.", "By this method, the last hole at a charge of +2 and +1 is bound hardly more deeply, if at all, than one that traps itself in the perfect crystal, which gains 0.51 eV with its self-interaction avoided. So it may belong or pass to the host, and those charges may not be stable. By this method, the last electron at a charge of −2 is bound hardly more deeply, if at all, than one that traps itself in the perfect crystal, which gains 0.75 eV with its self-interaction avoided. So it may belong or pass to the host, and that charge may not be stable. The charges +1 and −1 are stable by 0.17 eV at most, which is within this method's error, so they may not all be stable. Each charge's spin was chosen at a k-point that splits degenerate levels, and in PBEsol unless another came close there, so a higher one may be the true one. Only its likeliest places were calculated, so a lower one may have been missed. At a charge of −2 it has pushed one O so far that it may have taken that atom's site, and left that atom as the interstitial. The two may then cost less apart. Only the nearest neighbours are listed, so longer bonds may be left out. In such a compound of V, HSE06's gap may be too wide as well as too narrow, and the levels' depths err with it. The edges' error also passes into the formation energies of charged states, and of those with a shallow or localised carrier."]}, "run_times": {"this_property": ["Our DFT code, r²SCAN single point (16 atoms, 36 k-points): 10 s on 4 vCPUs (Intel Xeon).", "Our DFT code, HSE06 single point with band energies (16 atoms, 18 k-points, bands at 3 k-points): 74 s on 16 vCPUs (AMD EPYC).", "Our DFT code, r²SCAN single point with band energies (16 atoms, 75 k-points, bands at 4 k-points): 15 s on 4 vCPUs (Intel Xeon).", "Our DFT code, r²SCAN DFPT Γ-point phonons, permittivity and Born charges with their ground state (16 atoms, 36 k-points, further k-points of its own for the field's response): 24 s on 16 vCPUs (AMD EPYC).", "pydefect, finite-size charge corrections, 28 runs: 2 to 3 s each on 4 vCPUs, summing to 61 s.", "Our DFT code, r²SCAN single point, 7 runs (1 k-point): from 22 s (64 atoms) to 1.7 min (65 atoms, spin-polarised, charged cell) on 4 vCPUs (Intel Xeon), summing to 7.2 min.", "Our DFT code, r²SCAN single point with band energies (16 atoms, 75 k-points, bands at 14 k-points): 21 s on 4 vCPUs (Intel Xeon).", "Its runs, timed or not, include those on the perfect crystal, and any on an element, but not those behind its hull of competing phases."]}}